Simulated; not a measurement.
{"formula": "CaNiH3BP2O10", "space_group": "C2/c", "property": "surface energy and band edges", "of": {"face": "(1 1 0)", "terminations": ["Ni (out of NiH), with BO at 0.16 Å beneath it as cut", "H (out of NiH), with BO at 0.16 Å beneath it as cut"]}, "method": {"name": "r²SCAN+U (U = 2.4 eV on Ni) on a slab", "program": "dft"}, "notes": ["The cut shares one plane's atoms unevenly between the two sides, and a face that ends in a whole plane can have very different values.", "The cut breaks 5.3 Ni–O (2.03 to 2.08 Å), 3.5 B–O (1.49 Å), 3.5 Ca–O (2.65 Å) and 1.8 H–O (1.20 Å) bonds per nm², for the two new faces together.", "The slab's two sides differ, so its energy and stress are their means, and any pair of numbers is in the order of the terminations.", "With a U, the d or f electrons at a face may have several states, and no other was sought.", "The slab is bare and stoichiometric. A learned potential (PET-OMat) chose its cut.", "The remaining notes are on the crystal's structure and ground state.", "In our tests on oxides of divalent Mn or Ni, the gap in r²SCAN with a U was mostly too narrow, by up to 1.8 eV.", "r²SCAN+U can choose the wrong magnetic order, or give one to a crystal that really has none."], "caution": "Some of these results are doubtful; see the notes after them.", "structure": {"cell": {"a": 10.275, "b": 8.308, "c": 9.156, "beta": 116.02}, "sites": [["Ca", "4e", 0, 0.1262, 0.25], ["Ni", "4c", 0.25, 0.25, 0], ["H", "4d", 0.25, 0.25, 0.5], ["H", "8f", 0.0149, 0.3253, 0.5828], ["B", "4e", 0, 0.5254, 0.25], ["P", "8f", 0.2168, 0.0664, 0.673], ["O", "8f", 0.0589, 0.3831, 0.8998], ["O", "8f", 0.1153, 0.4124, 0.2558], ["O", "8f", 0.1573, 0.1902, 0.5291], ["O", "8f", 0.1625, 0.1039, 0.7985], ["O", "8f", 0.1645, 0.1032, 0.1134]], "relaxed_in": "r²SCAN+U (U = 2.4 eV on Ni)", "starting_structure": "a measured one from the Crystallography Open Database", "slab": {"atoms": 108, "thickness_A": 18.5, "surface_cell": {"a": 6.61, "b": 9.16, "gamma": 70.1}}}, "values": {"mean_surface_energy_J_per_m2": null, "ionisation_energy_eV": null, "electron_affinity_eV": null}, "ground_state": {"method": "r²SCAN+U", "program": "dft", "energy_above_hull_meV_per_atom": 0, "magnetic_order": "antiferromagnetic"}, "notes_on_the_results": {"notes": ["As cut, the slab has an electric field inside, from a polar cut or from charge that passes between its sides, and it wasn't relaxed. Another termination of this face needn't have one. Such a field tilts a slab's levels, and makes its energy depend on its thickness. So its figures are unreliable, and none is given as a value."], "on_the_method": {"known_error": "None applies, since it gives no value."}}, "run_times": {"this_property": ["The learned potential PET-OMat, first guess at the structure, which DFT may not use (36 atoms): 8 s on 4 vCPUs (Intel Xeon).", "The learned potential PET-OMat, screening and relaxations of candidate slabs, 8 runs: from 11 s (at most 96 atoms) to 17 min (at most 200 atoms, 10 faces) on 16 vCPUs, summing to 39 min.", "r²SCAN+U single point, 23 runs (spin-polarised): from 11 s (36 atoms, 36 k-points) to 24 min (108 atoms, 81 k-points, cell with vacuum) on 16 vCPUs (Intel Xeon), summing to 1.9 h.", "r²SCAN+U single point, 2 runs (180 atoms, 45 k-points, spin-polarised, cell with vacuum): 19 to 31 min each on 32 vCPUs (Intel Xeon).", "r²SCAN+U relaxation in a fixed cell, 7 runs (spin-polarised, cell with vacuum): from 2.2 min (108 atoms, 4 k-points, 7 steps) to 24 min (180 atoms, 18 k-points, 5 steps) on 16 vCPUs (Intel Xeon), summing to 59 min.", "r²SCAN+U single point with band energies, 4 runs (spin-polarised): from 19 s (36 atoms, 16 k-points, bands at 1 k-point) to 11 min (180 atoms, 6 k-points, bands at 17 k-points, cell with vacuum) on 16 vCPUs (Intel Xeon), summing to 16 min.", "r²SCAN+U single point with band energies (180 atoms, 45 k-points, bands at 17 k-points, spin-polarised, cell with vacuum): 27 min on 32 vCPUs (Intel Xeon).", "HSE06 single point with band energies (36 atoms, 16 k-points, bands at 3 k-points, spin-polarised): 2.4 min on 16 vCPUs (Intel Xeon).", "HSE06 single point, 3 runs (spin-polarised, cell with vacuum): from 2.7 min (72 atoms, 4 k-points) to 19 min (108 atoms, 8 k-points) on 16 vCPUs (Intel Xeon), summing to 35 min.", "Together these used 112 vCPU-hours.", "These runs were for 5 cuts of its faces together."]}}